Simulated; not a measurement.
{"formula": "SrGa2Se2S2", "space_group": "Cccm", "property": "infrared spectrum", "method": {"name": "r²SCAN+rVV10, from the harmonic vibrations at Γ and the Born charges, with the response to a field in r²SCAN", "program": "dft", "known_error": "In our tests of r²SCAN on 200 measured infrared and Raman lines of 41 crystals, half of the frequencies were within 1.6% and nine in ten within 7%, soft ones worst, but no intensity was compared with a measurement."}, "notes": ["By symmetry, the optical modes are 5Ag + 6B1g + 5B2g + 5B3g, seen in Raman spectra alone; 3B1u + 6B2u + 6B3u, seen in infrared spectra alone; and 3Au, seen in neither.", "Only a few kinds of bond are examined in naming a mode's motion, so it may also stretch others.", "The lines are at their harmonic, transverse frequencies. Stability away from Γ wasn't calculated. Intensities are areas, averaged over directions and for a mole of the formula as it's written. A relative one has the largest as 100, and is null where symmetry forbids the line. Brackets give the direction of the field that is absorbed. Only the main shares of the kinetic energy are given.", "The remaining notes are on the crystal's structure and ground state.", "The gap in r²SCAN+rVV10 is typically 20 to 30% too narrow, by our tests."], "structure": {"cell": {"a": 6.145, "b": 10.638, "c": 10.711}, "sites": [["Sr", "4a", 0, 0, 0.25], ["Ga", "8l", 0.0061, 0.2637, 0], ["Se", "8k", 0.25, 0.25, 0.3296], ["S", "8l", 0.2292, 0.0873, 0]], "relaxed_in": "r²SCAN+rVV10", "starting_structure": "a calculated one, made by putting other elements into a structure from the Materials Project or the Crystallography Open Database and relaxing it with the learned potential PET-OMat"}, "values": {"infrared_active_lines": 15, "strongest_line_cm-1": 282, "its_intensity_km_per_mol": 540, "total_intensity_km_per_mol": 1860, "highest_polar_longitudinal_frequency_cm-1": 373, "lines": [{"frequency_cm-1": 53, "symmetry": "B3g", "relative_intensity": null, "raman_active": true, "kinetic_energy": "Sr 69%, Se 27%"}, {"frequency_cm-1": 55, "symmetry": "B3u (∥ a)", "relative_intensity": 0, "raman_active": false, "kinetic_energy": "Se 42%, Ga 29%"}, {"frequency_cm-1": 61, "symmetry": "B2g", "relative_intensity": null, "raman_active": true, "kinetic_energy": "Se 60%, Sr 33%"}, {"frequency_cm-1": 62, "symmetry": "B2u (∥ b)", "relative_intensity": 0, "raman_active": false, "kinetic_energy": "Ga 45%, Se 38%, S 16%"}, {"frequency_cm-1": 77, "symmetry": "B3g", "relative_intensity": null, "raman_active": true, "kinetic_energy": "Se 53%, Ga 36%"}, {"frequency_cm-1": 78, "symmetry": "Au", "relative_intensity": null, "raman_active": false, "kinetic_energy": "Se 51%, Ga 45%"}, {"frequency_cm-1": 80, "symmetry": "B3u (∥ a)", "relative_intensity": 3, "raman_active": false, "kinetic_energy": "Sr 52%, Ga 32%"}, {"frequency_cm-1": 94, "symmetry": "B2g", "relative_intensity": null, "raman_active": true, "kinetic_energy": "Ga 43%, Se 39%, Sr 18%"}, {"frequency_cm-1": 99, "symmetry": "B1u (∥ c)", "relative_intensity": 9, "raman_active": false, "kinetic_energy": "Sr 73%, Se 17%"}, {"frequency_cm-1": 110, "symmetry": "B1g", "relative_intensity": null, "raman_active": true, "kinetic_energy": "Ga 79%, S 18%"}, {"frequency_cm-1": 111, "symmetry": "B2u (∥ b)", "relative_intensity": 5, "raman_active": false, "kinetic_energy": "Sr 44%, Ga 32%, S 15%"}, {"frequency_cm-1": 115, "symmetry": "Ag", "relative_intensity": null, "raman_active": true, "kinetic_energy": "Ga 83%, S 17%"}, {"frequency_cm-1": 121, "symmetry": "B1g", "relative_intensity": null, "raman_active": true, "kinetic_energy": "Sr 95%"}, {"frequency_cm-1": 129, "symmetry": "B3g", "relative_intensity": null, "raman_active": true, "kinetic_energy": "Se 67%, Sr 19%"}, {"frequency_cm-1": 141, "symmetry": "B2g", "relative_intensity": null, "raman_active": true, "kinetic_energy": "Sr 37%, S 28%, Se 26%"}, {"frequency_cm-1": 147, "symmetry": "B3u (∥ a)", "relative_intensity": 2, "raman_active": false, "kinetic_energy": "Se 58%, Ga 18%"}, {"frequency_cm-1": 153, "symmetry": "B2u (∥ b)", "relative_intensity": 19, "raman_active": false, "kinetic_energy": "Se 54%, Sr 32%"}, {"frequency_cm-1": 166, "symmetry": "B3g", "relative_intensity": null, "raman_active": true, "kinetic_energy": "S 95%"}, {"frequency_cm-1": 170, "symmetry": "B2g", "relative_intensity": null, "raman_active": true, "kinetic_energy": "S 70%, Se 17%"}, {"frequency_cm-1": 174, "symmetry": "B1g", "relative_intensity": null, "raman_active": true, "kinetic_energy": "Se 67%, Ga 29%"}, {"frequency_cm-1": 175, "symmetry": "Ag", "relative_intensity": null, "raman_active": true, "kinetic_energy": "Se 60%, Ga 35%"}, {"frequency_cm-1": 186, "symmetry": "Au", "relative_intensity": null, "raman_active": false, "kinetic_energy": "S 83%, Se 15%"}, {"frequency_cm-1": 195, "symmetry": "B1u (∥ c)", "relative_intensity": 30, "raman_active": false, "kinetic_energy": "S 83%"}, {"frequency_cm-1": 205, "symmetry": "B3u (∥ a)", "relative_intensity": 32, "raman_active": false, "kinetic_energy": "Se 59%, Ga 32%", "motion": "stretches Ga–Se"}, {"frequency_cm-1": 209, "symmetry": "B3g", "relative_intensity": null, "raman_active": true, "kinetic_energy": "Se 50%, Ga 49%", "motion": "stretches Ga–Se"}, {"frequency_cm-1": 213, "symmetry": "B2u (∥ b)", "relative_intensity": 5, "raman_active": false, "kinetic_energy": "Se 64%, Ga 26%", "motion": "stretches Ga–Se"}, {"frequency_cm-1": 218, "symmetry": "B2g", "relative_intensity": null, "raman_active": true, "kinetic_energy": "Se 58%, Ga 40%", "motion": "stretches Ga–Se"}, {"frequency_cm-1": 252, "symmetry": "B1u (∥ c)", "relative_intensity": 51, "raman_active": false, "kinetic_energy": "Ga 58%, Se 41%", "motion": "stretches Ga–Se"}, {"frequency_cm-1": 259, "symmetry": "Ag", "relative_intensity": null, "raman_active": true, "kinetic_energy": "Ga 43%, Se 38%, S 19%", "motion": "stretches Ga–Se"}, {"frequency_cm-1": 265, "symmetry": "B1g", "relative_intensity": null, "raman_active": true, "kinetic_energy": "Ga 46%, Se 31%, S 21%", "motion": "stretches Ga–Se"}, {"frequency_cm-1": 282, "symmetry": "B3u (∥ a)", "relative_intensity": 100, "raman_active": false, "kinetic_energy": "S 74%, Ga 25%", "motion": "stretches Ga–S"}, {"frequency_cm-1": 282, "symmetry": "B2u (∥ b)", "relative_intensity": 5, "raman_active": false, "kinetic_energy": "S 74%, Ga 25%", "motion": "stretches Ga–S"}, {"frequency_cm-1": 287, "symmetry": "Au", "relative_intensity": null, "raman_active": false, "kinetic_energy": "Ga 53%, Se 34%", "motion": "stretches Ga–Se"}, {"frequency_cm-1": 294, "symmetry": "Ag", "relative_intensity": null, "raman_active": true, "kinetic_energy": "S 82%, Ga 18%", "motion": "stretches Ga–S"}, {"frequency_cm-1": 294, "symmetry": "B1g", "relative_intensity": null, "raman_active": true, "kinetic_energy": "S 80%, Ga 19%", "motion": "stretches Ga–S"}, {"frequency_cm-1": 342, "symmetry": "B3u (∥ a)", "relative_intensity": 27, "raman_active": false, "kinetic_energy": "S 66%, Ga 34%", "motion": "stretches Ga–S"}, {"frequency_cm-1": 343, "symmetry": "B2u (∥ b)", "relative_intensity": 56, "raman_active": false, "kinetic_energy": "S 67%, Ga 33%", "motion": "stretches Ga–S"}, {"frequency_cm-1": 379, "symmetry": "B1g", "relative_intensity": null, "raman_active": true, "kinetic_energy": "S 76%, Ga 23%", "motion": "stretches Ga–S"}, {"frequency_cm-1": 383, "symmetry": "Ag", "relative_intensity": null, "raman_active": true, "kinetic_energy": "S 77%, Ga 22%", "motion": "stretches Ga–S"}]}, "ground_state": {"method": "r²SCAN+rVV10", "program": "dft", "energy_above_hull_meV_per_atom": 15, "magnetic_order": "none"}, "notes_on_the_results": {"notes": ["The Born charges, as means over directions and each element's atoms, are 2.56 for Sr, 2.55 for Ga, −1.79 for Se and −2.04 for S. A line's dipole needn't follow from the mean Born charges, since their principal values run from 1.95 to 2.94 for Sr, from 1.85 to 3.59 for Ga, from −2.16 to −1.22 for Se and from −2.56 to −1.62 for S."]}, "run_times": {"this_property": ["r²SCAN+rVV10 finite-difference Γ-point phonons with their ground state (14 atoms, 48 k-points): 83 s on 16 vCPUs (AMD EPYC).", "r²SCAN DFPT permittivity and Born charges with their ground state (14 atoms, 48 k-points, further k-points of its own for the field's response): 36 s on 16 vCPUs (AMD EPYC).", "Together these used 32 vCPU-minutes."]}}